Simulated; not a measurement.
{"formula": "HgSb4S8", "space_group": "C2/m", "property": "relaxed structure and ground state", "method": {"name": "PBE+D3", "program": "dft", "in_general": "The crystal is relaxed with density functional theory in a plane-wave PAW code, using PBE+D3, with spin. That is PBE, a GGA functional, with the D3(BJ) correction for dispersion forces. DFT starts from a learned potential's guess (PET-MAD or PET-OMat) where that lies near the starting structure, and from the starting structure too where the guess goes far. A few collinear magnetic orders are tried wherever a moment survives, and the relaxation keeps the starting symmetry unless such an order lowers it. All this is at 0 K, for perfectly ordered crystals, without zero-point energy, spin–orbit coupling or a Hubbard U."}, "values": {"volume_Å3_per_atom": 23.19, "density_g_per_cm3": 5.2, "formation_energy_eV_per_atom": -0.289, "band_gap_eV": 0.91, "least_direct_gap_eV": 1.22, "magnetic_order": "none"}, "structure": {"cell": {"a": 15.129, "b": 3.894, "c": 11.344, "beta": 115.52}, "sites": [["Hg", "2a", 0, 0, 0], ["Sb", "4i", 0.3342, 0, 0.1559], ["Sb", "4i", 0.3717, 0, 0.5789], ["S", "4i", 0.0256, 0, 0.809], ["S", "4i", 0.0757, 0, 0.5548], ["S", "4i", 0.2255, 0, 0.3601], ["S", "4i", 0.3059, 0, 0.9209]], "relaxed_in": "PBE+D3", "starting_structure": "a measured one from the Crystallography Open Database", "before_relaxation": {"space_group": "C2/c", "cell": {"a": 21.426, "b": 3.995, "c": 30.154, "beta": 104.26}, "sites": [["Hg", "4a", 0, 0, 0], ["Hg", "4e", 0, 0.4966, 0.25], ["Sb", "8f", 0.0747, 0.062, 0.8695], ["Sb", "8f", 0.0751, 0.4411, 0.1194], ["Sb", "8f", 0.2133, 0.435, 0.0423], ["Sb", "8f", 0.2137, 0.1015, 0.7917], ["S", "8f", 0.0394, 0.0128, 0.6727], ["S", "8f", 0.0387, 0.4879, 0.4226], ["S", "8f", 0.0936, 0.0013, 0.5595], ["S", "8f", 0.0937, 0.4915, 0.3101], ["S", "8f", 0.1814, 0.4673, 0.2278], ["S", "8f", 0.1817, 0.0138, 0.978], ["S", "8f", 0.2224, 0.0226, 0.6487], ["S", "8f", 0.2219, 0.4866, 0.8986]]}}, "measured": ["The calculation began from the structure of COD 9017849 (Borisov et al., Crystallography Reports 55, 224, 2010)."], "notes_on_the_results": {"notes": ["Relaxed HgSb₄S₈: space group C2/m, 13 atoms in the primitive cell, 23.19 Å³ per atom, 5.20 g/cm³", "The crystal began in space group C2/c with 52 atoms in the primitive cell, and ended within 0.03 Å of this higher symmetry.", "Neighbours: Hg has 2 S at 2.36 Å (180° apart) [4 more S at 3.31 Å]. Sb1 has 5 S (1 at 2.51, 2 at 2.73 and 2 at 2.78 Å). Sb2 has 7 S (5 at 2.51 to 2.79 and 2 at 3.28 Å) [2 more S at 3.76 Å]. S1 has 1 Hg at 2.36 Å and 4 Sb (2 at 2.78 and 2 at 3.28 Å). S2 has 1 S at 2.08 Å and 2 Sb at 2.79 Å. S3 and S4 have 3 Sb at 2.51 to 2.73 Å. The shortest Sb–Sb distance is 3.86 Å and Hg–Hg 3.89 Å.", "The strongest bonds, judged by their lengths, form layers, and the shortest contact between those is S–S at 3.28 Å.", "DFT ends in this structure both from the starting structure and from a learned potential's guess.", "Formation energy: −0.289 eV per atom, from bcc Hg (space group Im-3m; PBE+D3 puts this form 10 meV per atom lower than α-Hg), rhombohedral Sb (space group R-3m) and orthorhombic S₈ (space group Fddd).", "Magnetism: no moments survive from a start with parallel spins.", "Band gap (PBE+D3): 0.91 eV, indirect, from Γ to a point near k = (0.64, 0, −0.08). At their nearest, the two edges' k-points lie 0.28 Å⁻¹ apart. The least direct gap is 1.22 eV, at a point near k = (0.43, 0, −0.13). Here k is in the reciprocal axes of the conventional cell."]}, "run_times": {"this_calculation": ["The learned potential PET-MAD, first guess at the structure, which DFT may not use (52 atoms): 16 s on 4 vCPUs (Intel Xeon).", "PBE+D3 single point, 4 runs (52 atoms): from 18 s (12 k-points, spin-polarised) to 46 s (80 k-points) on 16 vCPUs, summing to 2.0 min.", "PBE+D3 single point, 2 runs (13 atoms): 13 s (36 k-points, spin-polarised) and 16 s (160 k-points) on 4 vCPUs (Intel Xeon).", "PBE+D3 relaxation, 7 runs: from 5 s (13 atoms, 144 k-points, 2 steps) to 47 s (52 atoms, 12 k-points, 13 steps) on 16 vCPUs, summing to 2.8 min.", "PBE+D3 single point with band energies (13 atoms, 96 k-points, bands at 132 k-points): 8 s on 16 vCPUs (AMD EPYC).", "PBE+D3 single point with band energies, 2 runs (13 atoms, 96 k-points): 13 s (bands at 50 k-points) and 17 s (bands at 56 k-points) on 4 vCPUs (Intel Xeon).", "s-dftd3, D3 dispersion energies at several volumes (13 atoms): 1 s on 4 vCPUs (AMD EPYC).", "Together these used 84 vCPU-minutes."]}}